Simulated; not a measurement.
{"formula": "RbPbF3", "space_group": "Pm-3m", "property": "phonon spectrum", "method": {"name": "harmonic phonons by finite displacements in r²SCAN", "program": "Our DFT code for the forces and phonopy 4.13 for the interpolation, with our own scripts for the force constants and sums", "known_error": "In our tests of r²SCAN, 11 of 136 crystals with a measured structure had an imaginary mode, and in 7 crystals whose lowest mode was at 20i to 73i cm⁻¹, VASP's lay within 9 cm⁻¹ of it."}, "notes": ["The force constants are from frozen waves at 14 distinct wavevectors, on a superlattice that is at least 27 Å across.", "The LO–TO splitting is from Born charges and ε∞ found by perturbation theory in our DFT code with r²SCAN.", "The optical frequencies at Γ are without the shift of the longitudinal modes.", "The zone's boundary is listed only where a wave doubles the cell.", "The dispersion's lines are in the reciprocal axes of the conventional cell, and run from Γ up to the wave that doubles the primitive cell. A point with * is interpolated, which is least sure for the lowest branches, and can make a real mode imaginary. At ζ = 0 the longitudinal modes have their shift for that direction.", "A negative frequency is an imaginary one.", "The vibrations are calculated without spin–orbit coupling, which can shift them with such heavy atoms.", "The remaining notes are on the crystal's structure and ground state.", "A real form can lie above another if it is made at high pressure or temperature. DFT can also misrank two forms, as r²SCAN puts rutile above anatase, and hcp Co above bcc.", "Without spin–orbit coupling, the gap in r²SCAN of a halide of Tl or Pb is typically about 10% too narrow.", "With spin–orbit coupling a gap in r²SCAN is usually too narrow, so it needn't be nearer the real one than the gap without."], "caution": "Some of these results are doubtful; see the notes after them.", "structure": {"cell": {"a": 4.797}, "sites": [["Rb", "1a", 0, 0, 0], ["Pb", "1b", 0.5, 0.5, 0.5], ["F", "3c", 0, 0.5, 0.5]], "relaxed_in": "r²SCAN", "starting_structure": "a calculated one from the Materials Project"}, "values": {"has_imaginary_modes": true, "most_imaginary_frequency_cm-1": -95, "most_imaginary_at": "R", "highest_frequency_cm-1": 444, "optical_frequencies_at_gamma_cm-1": [-94, -94, -94, -60, -60, -60, 50, 50, 50, 182, 182, 182], "highest_longitudinal_frequency_at_gamma_cm-1": 372, "frequencies_at_zone_boundary_cm-1": {"R": [-95, -95, -95, -45, -45, -45, 119, 119, 119, 134, 134, 134, 347, 347, 444], "M": [-95, -74, -74, 10, 20, 31, 31, 53, 53, 134, 134, 145, 176, 348, 431], "X": [-72, -72, -49, -49, -38, 21, 24, 24, 57, 57, 63, 153, 179, 179, 410]}, "dispersion_cm-1": {"(ζ, 0, 0)": {"ζ = 0": [-94, -94, -93, -60, -60, -60, 0, 0, 0, 50, 50, 62, 182, 182, 372], "ζ = 1/8*": [-91, -91, -75, -57, -57, -57, 11, 11, 35, 49, 49, 74, 184, 184, 381], "ζ = 1/4": [-84, -84, -51, -51, -50, -44, 22, 22, 48, 48, 54, 113, 181, 181, 392], "ζ = 3/8*": [-76, -76, -48, -48, -42, -11, 26, 26, 53, 53, 61, 144, 178, 178, 402], "ζ = 1/2": [-72, -72, -49, -49, -38, 21, 24, 24, 57, 57, 63, 153, 179, 179, 410]}, "(ζ, ζ, 0)": {"ζ = 0": [-94, -94, -93, -60, -60, -60, 0, 0, 0, 50, 50, 62, 182, 182, 372], "ζ = 1/8*": [-88, -88, -63, -62, -54, -43, 15, 25, 42, 48, 72, 73, 185, 216, 380], "ζ = 1/4": [-87, -69, -68, -53, -36, 23, 38, 39, 42, 80, 104, 122, 179, 285, 400], "ζ = 3/8*": [-92, -73, -67, -41, 17, 23, 38, 50, 50, 116, 127, 145, 176, 332, 421], "ζ = 1/2": [-95, -74, -74, 10, 20, 31, 31, 53, 53, 134, 134, 145, 176, 348, 431]}, "(ζ, ζ, ζ)": {"ζ = 0": [-94, -94, -93, -60, -60, -60, 0, 0, 0, 50, 50, 62, 182, 182, 372], "ζ = 1/8": [-86, -86, -66, -46, -46, -41, 34, 34, 41, 72, 72, 74, 218, 218, 382], "ζ = 1/4": [-85, -85, -79, -42, -42, 24, 72, 78, 78, 105, 105, 126, 285, 285, 409], "ζ = 3/8": [-92, -92, -91, -45, -45, -34, 103, 108, 108, 127, 127, 139, 332, 332, 435], "ζ = 1/2": [-95, -95, -95, -45, -45, -45, 119, 119, 119, 134, 134, 134, 347, 347, 444]}}, "density_of_states": {"bin_width_cm-1": 25, "percent_of_modes": [2, 10, 10, 8, 8, 7, 0, 3, 1, 2, 2, 2, 2, 2, 0, 1, 4, 2], "percent_imaginary": 35.1}, "mean_frequency_cm-1": null, "zero_point_energy_meV_per_atom": null, "vibrational_entropy_J_per_K_mol_atoms": null, "isochoric_heat_capacity_J_per_K_mol_atoms": null}, "ground_state": {"method": "r²SCAN", "program": "our DFT code", "energy_above_hull_meV_per_atom": 68, "magnetic_order": "none"}, "notes_on_the_results": {"notes": ["There are imaginary modes at 14 of the 14 wavevectors that were calculated. The lowest calculated mode is 95i cm⁻¹ at R. It has 100% of its kinetic energy on F. F moves furthest. So the crystal would distort at 0 K, unless zero-point motion prevents it. Heat can make such a structure stable, which harmonic phonons can't show.", "The sums over the modes don't count as values, since they need every mode to be real. With every imaginary mode, which is 35.1% of all, taken as a real one of the same size, the sums over the zone give a mean frequency of 120 cm⁻¹, a zero-point energy of 22.3 meV per atom, and at 298 K an entropy of 47.1 and a heat capacity of 23.8 J/(K·mol of atoms). The lowest gap in the spectrum runs from 153 to 176 cm⁻¹.", "The remaining notes are on the crystal's structure and ground state.", "The crystal lies 68 meV per atom above another structure of this formula, one built by analogy with a form of CsSnF₃, in space group Pnma."]}, "run_times": {"this_property": ["Our DFT code, r²SCAN single point, 25 runs: from 6 s (5 atoms, 128 k-points) to 30 s (20 atoms, 32 k-points) on 4 vCPUs (AMD EPYC), summing to 9.4 min.", "Our DFT code, r²SCAN single point, 14 runs (40 atoms, 16 k-points): 16 to 28 s each on 16 vCPUs, summing to 4.6 min.", "Our DFT code, r²SCAN DFPT permittivity and Born charges with their ground state (5 atoms, 5×5×5 k-mesh, further k-points of its own for the field's response): 15 s on 4 vCPUs (AMD EPYC).", "phonopy, phonon spectrum and thermal properties from given force constants (5 atoms): 2 s on 4 vCPUs (AMD EPYC).", "phonopy, phonon density of states from given force constants (5 atoms): 6 s on 4 vCPUs (AMD EPYC).", "phonopy, phonon dispersion from given force constants (5 atoms): 2 s on 4 vCPUs (AMD EPYC).", "Together these used 1.9 vCPU-hours."]}}